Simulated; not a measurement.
{"fragment": "CH3N(CH3)CH2CH2NCH3", "formula": "C5H13N2", "face": "NiAl(100)", "about": "Part of a network of reactions for the thermal atomic layer deposition of NiAl on itself. The slab was cut from the crystal at rev-vdW-DF2's lattice (a = 2.881 Å), and is 8.6 Å thick, with its lowest 57% of atoms held and Al outermost. In rev-vdW-DF2 its surface energy is 26% above that of the lowest face that was tried, (110), at chemical potentials midway between those of the film's equilibria with its two neighbouring solids. In rev-vdW-DF2's tests of this slab with Cl, CO and an adatom, a finer k-mesh than the energies' moved an energy of adsorption by up to 0.02 eV (1.4%), a wider cell (where the site was the same) by 0.007 eV (0.4%), and more held layers by 0.03 eV (1.9%), where the percentages are of those energies' mean size.", "method": "Plane-wave PAW DFT. rev-vdW-DF2 made the structures and vibrations, from starts that learned potentials proposed, and r²SCAN+rVV10, optB88-vdW and RPBE are single points on those structures. optB88-vdW is close kin to rev-vdW-DF2, so their agreement shows little, and RPBE has no dispersion, so it binds large fragments too weakly. A star marks what is adsorbed. Each fragment is alone in its cell on a clean face, where a film that grows is crowded and rough. Energies are electronic, with no zero-point energy unless they say so. The slab is Al48Ni36, with its lowest 48 atoms held, in a cell of 1.00 nm² by 25 Å, with a dipole correction. Its k-mesh is 2×2 shifted for structures and 3×3 shifted for energies, which are extrapolated from a Gaussian smearing of 0.2 eV. Each energy had a search for lower electronic states. rev-vdW-DF2's also tested for a magnet, and the other methods have spin only where it found one. Free molecules and solids were relaxed in rev-vdW-DF2 too, in cells and meshes of their own, and each method has one cutoff for them and the slab. Atoms count as bonded within 1.22 times the sum of their covalent radii plus 0.1 Å, and hollows of different stacking aren't told apart. Wavenumbers are with the slab held still, so by the reduced mass the stretch of a bond to one of its atoms is too low, by up to about half where that atom is much the lighter.", "search": "The learned potential PET-MAD relaxed 112 starts, which were made by docking it at random sites. It then tried 96 changes to the lowest. Another learned potential relaxed 144 more starts. DFT relaxed 2 of the proposed structures.", "known_errors": ["Against 9 binding energies of H, O and small molecules on Ru, Rh and Ir, derived from measurements, the mean absolute error was 0.33 eV (29% of the mean size) in rev-vdW-DF2, 0.49 (43%) in r²SCAN+rVV10, 0.33 (29%) in optB88-vdW and 0.29 (25%) in RPBE. In rev-vdW-DF2, all of them were too strong. RPBE's error is mostly that of NH₃ and two alkanes, which it binds too weakly or not at all. In rev-vdW-DF2, 7 differences between them of over 0.2 eV (0.61 on average) were 25% off, and 100% had the right sign. So rev-vdW-DF2 missed our pass mark (0.2 eV and 25%, with differences under 50% off and 85% right in sign). Trends between faces are barely tested. No measured case had a halogen, a precursor or a large ligand, or was on Mo or a compound.", "A random 75 early fragments were searched again, about three times as hard and from another seed. In rev-vdW-DF2 that found a state over 0.1 eV lower (3% of a mean formation energy) in 6 of them, by at most 0.8 eV. The larger ones among them had had about 50 to 65 starts on PET-MAD, where later ones have 112."], "first_starts_that_became_something_else_on_PET-MAD": {"CH3N(CH3)CH2CH2NCH2* + H*": 6, "CH3N(CH3)CH2CHNCH3* + H*": 6}, "formation_energy_eV": {"reaction": "5 CH4(g) + 2 NH3(g) → CH3N(CH3)CH2CH2NCH3* + 6.5 H2(g)", "rev-vdW-DF2": 2.69, "r²SCAN+rVV10": 3.18, "optB88-vdW": 2.55, "RPBE": 5.3, "range": "2.75 eV, 80% of their mean size (0.63 eV without RPBE)", "signs": "agree"}, "in_rev-vdW-DF2": {"bonded": "N to 2 Al; N to 1 Al", "bonds_to_the_slab_Å": {"N5–Al(s)": [2.07, 2.09], "N12–Al(s)": [2.25]}, "own_bonds_Å": {"C1–N5": 1.48, "N5–C6": 1.48, "C6–C9": 1.53, "C9–N12": 1.5, "N12–C13": 1.48, "N12–C17": 1.49}, "bader_charge_e": -1.1, "bader_charges_e": {"C1": 0.28, "N5": -1.44, "C6": 0.3, "C9": 0.27, "N12": -1.09, "C13": 0.27, "C17": 0.27}, "work_function_eV": {"clean": 4.22, "with_it": 2.8}, "largest_move_of_a_slab_atom_Å": 0.26, "wavenumbers_cm-1": "81 103 113 142 155 214 220 247 254 263 294 304 328 396 451 461 514 561 777 849 884 962 993 1011 1022 1057 1076 1103 1125 1132 1162 1207 1269 1275 1320 1358 1382 1385 1398 1406 1418 1421 1422 1430 1430 1437 1445 2809 2873 2892 2895 2901 2932 2936 2944 2945 2965 2975 3004 3014", "poses_and_their_eV_above_it_on_the_structures_mesh": [["N to 2 Al; N to 1 Al", 0.0], ["N to 1 Al (×2)", 0.25]], "structure_Å": "C1 0.00 0.00 2.61; H2 0.55 0.73 3.23; H3 0.73 -0.61 2.07; H4 -0.56 -0.68 3.29; N5 -0.91 0.69 1.67; C6 -1.88 1.43 2.51; H7 -1.34 1.88 3.37; H8 -2.26 2.29 1.92; C9 -3.07 0.60 2.98; H10 -3.18 0.62 4.08; H11 -2.93 -0.46 2.68; N12 -4.36 1.06 2.39; C13 -5.41 0.11 2.85; H14 -5.44 0.11 3.95; H15 -6.38 0.42 2.45; H16 -5.18 -0.90 2.49; C17 -4.70 2.39 2.95; H18 -4.72 2.33 4.05; H19 -5.69 2.69 2.59; H20 -3.98 3.15 2.63; Al(s) -1.67 -0.46 0.10; Al(s) -0.19 1.77 0.07; Al(s) -4.22 1.12 0.15"}, "run_times": ["a search for a fragment's poses with the learned potential PET-MAD (104 atoms): 884 s on 16 vCPUs (AMD EPYC).", "relaxations with a learned potential, and not DFT (104 atoms): 24 s on one shared H100.", "rev-vdW-DF2 relaxation of a slab, 3 runs (84 to 104 atoms): 53 to 232 s each on 16 vCPUs (AMD EPYC, Intel Xeon).", "rev-vdW-DF2 single point on a slab, with a search for lower electronic states, 3 runs (84 to 104 atoms): 25 to 516 s each on 16 vCPUs (AMD EPYC, Intel Xeon).", "r²SCAN+rVV10 single point on a slab, with a search for lower electronic states, 2 runs (84 to 104 atoms): 168 to 214 s each on 16 vCPUs (Intel Xeon).", "optB88-vdW single point on a slab, with a search for lower electronic states, 2 runs (84 to 104 atoms): 37 to 100 s each on 16 vCPUs (AMD EPYC, Intel Xeon).", "RPBE single point on a slab, with a search for lower electronic states, 2 runs (84 to 104 atoms): 48 to 58 s each on 16 vCPUs (AMD EPYC, Intel Xeon).", "rev-vdW-DF2 force constants of an adsorbate by finite differences in the DFT code, 4 runs (104 atoms): 378 to 526 s each on 16 vCPUs (AMD EPYC, Intel Xeon)."]}